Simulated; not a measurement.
{"formula": "Tl3MoF7", "space_group": "Cm", "property": "electric field gradients and quadrupole couplings", "method": {"name": "r²SCAN+U (U = 2.7 eV on Mo)", "program": "dft", "known_error": "In our tests on 74 crystals, none a known magnet or with a U, 83 quadrupole couplings lay typically 10% from the measured ones, but small ones can be far off, and in four salts with nearly degenerate d orbitals Fe's Mössbauer splittings were mostly 1.6 to 3 times too large."}, "notes": ["The gradients are for atoms at rest. Vzz is the tensor's principal value of largest size. A coupling is the size of eQVzz/h, for the isotope's tabulated quadrupole moment Q (Stone, IAEA, INDC(NDS)-0833, 2021). A site's number counts its element's sites in the structure's order.", "Spin–orbit coupling is left out, which can move the gradients at and beside Tl. In our tests it moved some heavy elements' by next to nothing, and Bi's in Bi₂Se₃ by over half.", "We haven't compared a gradient at Tl1 and Tl2 with measurement, so the known error doesn't cover it.", "The gradients are those of the magnetic state, whose order, uneven filling of the orbitals or slight distortion can give a site a gradient or an asymmetry that the structure's symmetry forbids. Where it makes a site's atoms differ, the largest is given. An NQR line leaves out the hyperfine field of that order, which would split it.", "The remaining notes are on the crystal's structure and ground state.", "The gap in r²SCAN+U may be too narrow, but a U on Mo or W can also open a gap in a crystal that is really a metal.", "r²SCAN+U can choose the wrong magnetic order, or give one to a crystal that really has none."], "caution": "Some of these results are doubtful; see the notes after them.", "structure": {"cell": {"a": 8.943, "b": 8.338, "c": 6.918, "beta": 127.79}, "sites": [["Tl", "2a", 0, 0, 0], ["Tl", "4b", 0.0115, 0.2661, 0.5783], ["Mo", "2a", 0.5547, 0, 0.1303], ["F", "2a", 0.3827, 0, 0.2315], ["F", "2a", 0.7245, 0, 1.0301], ["F", "2a", 0.8006, 0, 0.4823], ["F", "4b", 0.1171, 0.2706, 0.2609], ["F", "4b", 0.3815, 0.1448, 0.8443]], "relaxed_in": "r²SCAN+U (U = 2.7 eV on Mo)", "starting_structure": "a calculated one from the Alexandria database"}, "values": {"sites": {"Tl1": {"Vzz_1e21_V_per_m2": 5.0, "asymmetry": 0.38}, "Tl2": {"Vzz_1e21_V_per_m2": 5.03, "asymmetry": 0.88}, "Mo": {"Vzz_1e21_V_per_m2": -13.5, "asymmetry": 0.06, "Vzz_axis": "towards a neighbouring F", "isotope": "95Mo", "quadrupole_coupling_size_MHz": 7.16, "highest_NQR_line_MHz": 2.15}, "F1": {"Vzz_1e21_V_per_m2": 7.68, "asymmetry": 0.16}, "F2": {"Vzz_1e21_V_per_m2": 9.18, "asymmetry": 0.03}, "F3": {"Vzz_1e21_V_per_m2": 9.78, "asymmetry": 0.24}, "F4": {"Vzz_1e21_V_per_m2": 9.92, "asymmetry": 0.28}, "F5": {"Vzz_1e21_V_per_m2": 10.4, "asymmetry": 0.34}}}, "ground_state": {"method": "r²SCAN+U", "program": "dft", "energy_above_hull_meV_per_atom": 13, "magnetic_order": "ferromagnetic", "kind_of_order_is_decided_in_this_method": false}, "notes_on_the_results": {"notes": ["By Löwdin's projections, Mo's d orbitals hold 3.76 electrons, and dxy + dx²−y² − (dxz + dyz)/2 − dz² is −0.60, with z along the axis of Vzz. These counts move charge from anions to cations, so they compare only between sites with like neighbours, and to about 0.03 electron. A positive imbalance makes Vzz more positive, but uneven p orbitals, which aren't counted, often outweigh it.", "Where the asymmetry is near 1, Vzz's sign and axis say little.", "The remaining notes are on the crystal's structure and ground state.", "The magnetic order is undecided, since the lowest states are too close to rank with confidence.", "The gap depends on the order: in r²SCAN+U and on the same k-points, another state, with opposed spins and no net moment, has a gap that is 0.22 eV wider.", "The electrons with a U may settle in several states, and this is the lowest that a search found in this cell."]}, "run_times": {"this_property": ["r²SCAN+U single point with electric field gradients (11 atoms, 180 k-points, spin-polarised): 13 s on 16 vCPUs (AMD EPYC).", "r²SCAN+U single point (11 atoms, 180 k-points, spin-polarised): 15 s on 16 vCPUs (AMD EPYC).", "Together these used 7.5 vCPU-minutes."]}}